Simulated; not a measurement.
{"molecule": "AsH2(OtBu)", "what": "The cross section and rate for the ionisation of (tert-butoxy)arsine by electrons, with its polarisability, in the gas", "formula": "C4H11AsO", "ligands": {"OtBu": "tert-butoxo"}, "about": "Each species is calculated as one molecule in vacuum, in its lowest form found. Molecules are chosen to fill series, and some have never been made.", "series": ["The ions of MH2(OtBu), in the gas", "The ions of As(OtBu)X2, in the gas", "The ions of AsH2X, in the gas"], "method": {"structure": "The lowest form found of the neutral, a singlet, from starts that the learned potential OrbMol-v2 proposed. It was relaxed in ωB97X-D3(BJ), in PySCF.", "cross_section": "The binary-encounter-Bethe (BEB) model of Kim and Rudd (Phys. Rev. A 50, 3954), a formula with no fitted constant, on the binding and kinetic energies of Hartree–Fock orbitals from PySCF 2.15.1. Those are in def2-TZVP. The level with the largest share (73%) of the orbital that ωB97X-D3(BJ)'s ion lacks is moved to ωB97M-V's vertical ionisation energy, as is any that lies above that, and the others keep Hartree–Fock's energies, which are often too deep. The rates depend strongly on those levels, so they're rougher than the peak. It's the total over all the ions that a collision gives, but leaves out excitation followed by autoionisation. Orbitals of like energies are listed together. Atoms beyond Ne have that basis uncontracted, and SBKJC core potentials, after Huo and Kim (Chem. Phys. Lett. 319, 576). Ionisation from those cores is left out.", "on_G₀W₀'s_levels": "The same sum, on ωB97X-D3(BJ)'s orbitals in that basis, with their binding energies from PySCF's G₀W₀ (density-fitted, by analytic continuation), and with no level moved. Each estimates a band of the photoelectron spectrum, without spin–orbit coupling, though beyond about 20 eV a real band often breaks up into satellites. Levels that DFT puts deeper than 40 eV only keep DFT's energies, and are marked so. A level's make-up is Löwdin's, in the free atoms' orbitals.", "dipole_and_polarisability": "ωB97M-V without its VV10 term, in PySCF, with all electrons in x2c-TZVPPall and diffuse functions. The polarisability is the electronic part alone, from the dipole in small static fields."}, "checks_against_measurements": ["On 13 measured peak cross sections of main-group molecules (etchants, CO2 and halides of Si, Ga, Ge and Sn), BEB on Hartree–Fock's levels is off by a mean of 1.54 Å² (20.6%), and it misses the limits that were set beforehand (20% in values, 50% in their differences, and 85% of those with the right sign). Its mean signed error is -9.8%, and its largest is 3.71 Å². Its differences between related molecules are 38% off, and 10 of the 11 that are clearly not zero have the right sign. On those 13, BEB on G₀W₀'s levels is off by 22.7%, and misses the limits too. On 7 more (alcohols, oxides of nitrogen and C2H2), which are too few to judge, the two are off by 12.5% and 20.6%, or 16.1% and 19.5% with a rough value for SiMe4.", "The rates, and the cross sections away from the peak, aren't checked.", "On 240 measured photoelectron bands up to 20 eV, of 50 small closed-shell molecules with no metal (matched in order), G₀W₀ is off by a mean of 0.24 eV (1.6%) and at most 1.0 eV, which passes the limit of 3% that was set beforehand. On 58 measured first bands of closed shells, many with heavy atoms, G₀W₀ is off by a mean of 0.15 eV (1.3%) and at most 0.5 eV, which passes the limit of 3% that was set beforehand. Radicals' aren't checked.", "On 16 measured polarisabilities (of hydrides, halides, three metallocenes and OsO4), ωB97M-V is off by a mean of 0.31 Å³ (3.6%), which passes the limit of 6% that was set beforehand, as do its trends. It had no case like this one, so this counts as unchecked."], "vertical_ionisation_energy_eV": {"ωB97M-V": 9.68, "PBE0-D3(BJ)": 9.45, "r²SCAN-D4": 9.28, "B2GP-PLYP-D3(BJ)": 9.6, "CCSD(T)": 9.83}, "Hartree–Fock_orbitals_[binding_eV,kinetic_eV,electrons]": [[10.1, 19.3, 2, "moved to the ionisation energy"], [11.5, 46.1, 2], [12.0, 45.0, 2], [13.2, 25.9, 2], [13.8, 37.8, 2], [14.0, 30.1, 4], [14.4, 34.5, 2], [15.2, 30.6, 2], [15.4, 27.5, 2], [16.7, 29.0, 2], [16.9, 32.2, 2], [17.4, 31.4, 2], [20.0, 36.3, 2], [22.8, 23.5, 2], [25.5, 34.6, 4], [29.0, 39.6, 2], [36.3, 66.1, 2], [305.7, 435.9, 8], [559.1, 794.5, 2]], "BEB_cross_section_Å²": {"10 eV": 0.0586, "12 eV": 0.478, "15 eV": 1.79, "20 eV": 5.28, "30 eV": 10.6, "50 eV": 15.1, "70 eV": 16.0, "100 eV": 15.6, "200 eV": 12.4, "500 eV": 7.27, "1000 eV": 4.4}, "its_peak": {"eV": 75, "Å²": 16.1}, "BEB_rate_coefficient_for_Maxwellian_electrons_m³_per_s": {"kT = 2 eV": {"value": 3.1e-16, "with_the_methods'_highest_and_lowest_ionisation_energies": [2.9e-16, 3.6e-16]}, "kT = 3 eV": {"value": 2.7e-15, "with_the_methods'_highest_and_lowest_ionisation_energies": [2.6e-15, 2.9e-15]}, "kT = 5 eV": {"value": 1.9e-14, "with_the_methods'_highest_and_lowest_ionisation_energies": [1.8e-14, 2e-14]}, "kT = 10 eV": {"value": 1e-13, "with_the_methods'_highest_and_lowest_ionisation_energies": [1e-13, 1.1e-13]}}, "on_G₀W₀'s_levels": {"G₀W₀_levels_[binding_eV,kinetic_eV,electrons,make-up]": [[9.9, 25.9, 2, "50% As 4p"], [10.3, 49.0, 2, "52% O 2p"], [11.0, 47.3, 2, "39% O 2p, 37% C 2p"], [12.4, 31.0, 2, "52% C 2p, 33% H 1s"], [12.7, 38.1, 2, "47% C 2p, 28% H 1s"], [13.0, 28.0, 2, "40% H 1s, 37% C 2p"], [13.3, 27.4, 2, "46% C 2p, 42% H 1s"], [13.5, 34.7, 2, "44% C 2p, 30% H 1s"], [14.2, 30.4, 2, "52% C 2p, 31% H 1s"], [14.4, 26.0, 2, "44% C 2p, 33% H 1s"], [15.5, 29.5, 4, "60% C 2p, 22% H 1s"], [16.2, 31.8, 2, "49% C 2p, 21% H 1s"], [18.1, 38.5, 2, "26% H 1s, 23% C 2p"], [20.5, 23.7, 2, "43% As 4s, 24% H 1s"], [22.5, 35.1, 4, "46% C 2s, 31% H 1s"], [25.1, 40.5, 2, "52% C 2s"], [30.6, 65.1, 2, "61% O 2s"], [279.7, 435.5, 8, "99% C 1s", "DFT's"], [522.7, 793.8, 2, "100% O 1s", "DFT's"]], "BEB_cross_section_Å²": {"10 eV": 0.0166, "12 eV": 0.58, "15 eV": 2.35, "20 eV": 6.44, "30 eV": 12.4, "50 eV": 17.1, "70 eV": 18.0, "100 eV": 17.4, "200 eV": 13.7, "500 eV": 7.98, "1000 eV": 4.82}, "its_peak": {"eV": 72, "Å²": 18.0}, "BEB_rate_coefficient_for_Maxwellian_electrons_m³_per_s": {"kT = 2 eV": 3.7e-16, "kT = 3 eV": 3.3e-15, "kT = 5 eV": 2.3e-14, "kT = 10 eV": 1.2e-13}, "agreement": "Its first level, at 9.89 eV, is 2% above ωB97M-V's vertical ionisation energy. Its peak is 12% above that on Hartree–Fock's levels, and its rate at kT = 3 eV is 23% above theirs."}, "in_ωB97M-V": {"dipole_moment_D": 1.38, "mean_polarisability_Å³": 12.9}, "atoms_in_ωB97X-D3(BJ)_Å": "As 0.000 0.000 0.000; H -0.253 -1.353 0.670; H 1.396 -0.444 -0.443; C -1.634 -1.032 -3.596; C -1.019 -1.461 -2.263; C 0.343 -2.116 -2.493; C -1.965 -2.406 -1.519; O -0.892 -0.226 -1.522; H -1.818 -1.906 -4.241; H -2.589 -0.515 -3.421; H -0.958 -0.341 -4.121; H 0.784 -2.481 -1.553; H 1.042 -1.400 -2.953; H 0.235 -2.979 -3.169; H -1.548 -2.704 -0.545; H -2.934 -1.914 -1.348; H -2.135 -3.322 -2.106", "run_times": ["ωB97X-D3(BJ) relaxations of a neutral species, with its vibrations, and its single points in four functionals and with spin–orbit coupling, and its ions at that structure, its Hartree–Fock orbitals and its dipole in small fields, in PySCF (17 atoms): 432 s on 8 vCPUs (AMD EPYC).", "ωB97X-D3(BJ) single points of a neutral and its cation, with the neutral's Hartree–Fock orbitals and G0W0 levels, in PySCF (17 atoms): 112 s on 4 vCPUs (Intel Xeon)."]}